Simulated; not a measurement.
{"formula": "Na2BaCeBr8", "space_group": "P2/m", "property": "band gap", "method": {"name": "HSE06, without phonons or spin–orbit coupling, but for the values that name the coupling", "program": "dft", "known_error": "In our three tests on gaps that end in an empty f level, HSE06 without spin–orbit coupling lay 0 to 1.1 eV above the measured optical gap."}, "notes": ["The change that spin–orbit coupling makes to the gap is from HSE06 made self-consistent with it.", "Coordinates of k are in the reciprocal axes of the conventional cell.", "The remaining notes are on the crystal's structure and ground state.", "r²SCAN leaves the 4f electron of trivalent Ce at the Fermi level, which can make an insulator a metal. A partly filled 4f shell has several states in r²SCAN, and a calculation can end in one that is up to 0.1 eV per atom above the lowest."], "caution": "The crystal's structure or ground state is in some doubt; see the notes after the results.", "structure": {"cell": {"a": 6.721, "b": 9.197, "c": 6.803, "beta": 90.79}, "sites": [["Na", "2i", 0, 0.2404, 0], ["Ba", "1g", 0.5, 0, 0.5], ["Ce", "1h", 0.5, 0.5, 0.5], ["Br", "2m", 0.2382, 0, 0.1261], ["Br", "2n", 0.2552, 0.5, 0.1674], ["Br", "4o", 0.2546, 0.2838, 0.6529]], "relaxed_in": "r²SCAN+rVV10", "starting_structure": "a calculated one from the Alexandria database"}, "values": {"band_gap_eV": 1.44, "gap_type": "direct", "valence_top_at": "zone-boundary point k = (0, 0.5, 0)", "conduction_bottom_at": "zone-boundary point k = (0, 0.5, 0)", "least_direct_gap_eV": 1.44, "band_gap_with_spin_orbit_eV": 1.27, "least_direct_gap_with_spin_orbit_eV": 1.27}, "ground_state": {"method": "r²SCAN+rVV10", "program": "dft", "energy_above_hull_meV_per_atom": 78, "band_gap_eV": 0.33, "magnetic_order": "none"}, "notes_on_the_results": {"notes": ["The valence bands are as high at Γ, to within 0.01 eV.", "The remaining notes are on the crystal's structure and ground state.", "Its Ce comes out tetravalent, with no moment, which is doubtful in a compound without N, O, F or Cl: in our tests Ce was trivalent in all 30 such compounds that had a gap and a measured structure, though most of their formulas ask for that. So the real crystal, if it exists, may have moments on Ce, and then a narrower gap or none, whatever the method's usual error."]}, "run_times": {"this_property": ["HSE06 single point (12 atoms, 32 k-points): 69 s on 32 vCPUs (Intel Xeon).", "r²SCAN+SOC single point with band energies (12 atoms, 36 k-points, with a search for the band edges over many further k-points): 16 s on 16 vCPUs (Intel Xeon).", "HSE06 single point with band energies (12 atoms, 8 k-points, bands at 4 k-points): 83 s on 16 vCPUs (Intel Xeon).", "HSE06+SOC single point with band energies (12 atoms, 8 k-points, bands at 1 k-point): 9.0 min on 16 vCPUs (Intel Xeon).", "r²SCAN single point, 2 runs (12 atoms): 14 s (24 k-points) and 45 s (96 k-points) on 4 vCPUs (Intel Xeon).", "r²SCAN single point with band energies (12 atoms, 60 k-points, bands at 87 k-points): 19 s on 16 vCPUs (Intel Xeon).", "r²SCAN single point with band energies (12 atoms, 60 k-points, bands at 10 k-points): 26 s on 4 vCPUs (Intel Xeon).", "Together these used 3.6 vCPU-hours."]}}